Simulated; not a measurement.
{"formula": "Sc2W3O12", "space_group": "Pbcn", "property": "Bader charges", "method": {"name": "r²SCAN, with Bader's analysis of the density", "program": "our DFT code", "known_error": "In our tests on over 100 crystals, our DFT code's and VASP's mean charges of an element differed by 0.01 e in the median, and by about 0.3 e at most, in perchlorates, where our DFT code's match a calculation with all the electrons."}, "notes": ["A Bader charge is not an oxidation state: in a salt it's usually smaller, and in an alloy it also counts how the atoms share the space.", "Our own script averages the atoms' charges, and gives any maximum of the density on a bond between two like atoms of a non-metal or metalloid to those atoms.", "The values leave out spin–orbit coupling.", "The remaining notes are on the crystal's structure and ground state.", "In a wide-gap oxide of Ti, V, Nb, Ta, Mo or W, the gap in r²SCAN is typically 0 to 15% below the measured edge of absorption, by our tests."], "values": {"mean_charges_e": {"Sc": 2.22, "W": 3.0, "O": -1.12}, "mean_basin_volumes_Å3": {"Sc": 8.4, "W": 12.1, "O": 18.8}}, "structure": {"cell": {"a": 13.364, "b": 9.622, "c": 9.718}, "sites": [["Sc", "8d", 0.1189, 0.2493, 0.0342], ["W", "4c", 0, 0.9756, 0.25], ["W", "8d", 0.1444, 0.3959, 0.3808], ["O", "8d", 0.0275, 0.3215, 0.4246], ["O", "8d", 0.0603, 0.13, 0.8743], ["O", "8d", 0.0905, 0.0828, 0.1691], ["O", "8d", 0.1397, 0.4219, 0.9081], ["O", "8d", 0.1692, 0.3634, 0.2044], ["O", "8d", 0.2393, 0.3213, 0.4852]], "relaxed_in": "r²SCAN", "starting_structure": "a calculated one from the Open Quantum Materials Database"}, "ground_state": {"method": "r²SCAN", "program": "our DFT code", "energy_above_hull_meV_per_atom": 0, "magnetic_order": "none"}, "notes_on_the_results": {"notes": ["The basins leave out 11% of the cell, where the density is under 0.001 electrons per bohr³."]}, "run_times": {"this_property": ["Our DFT code, r²SCAN single point with Bader charges (68 atoms, 36 k-points): 53 s on 16 vCPUs (AMD EPYC)."]}}